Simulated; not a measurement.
{"formula": "Sc2GeO5", "space_group": "C2/c", "property": "pair of antisites", "of": {"defect": "Ge and Sc on each other's sites", "charge": 0}, "method": {"name": "r²SCAN supercell, relaxed in a fixed cell", "program": "dft", "known_error": "It wasn't checked against measurement; in seven tests a larger cell changed it by up to 0.34 eV, and may change it by more where the two atoms aren't neighbours or leave their sites."}, "notes": ["Two nearby atoms of unlike elements, from among Ge and Sc, were exchanged in a supercell of 96 atoms that repeats every 10.5 Å, and all atoms were relaxed in the fixed cell.", "Only the neutral defect was calculated, though in a crystal with a gap a charged one may cost less.", "An element's sites are numbered in the order in which the structure lists them.", "The remaining notes are on the crystal's structure and ground state.", "The gap in r²SCAN is typically 20 to 30% too narrow, by our tests."], "caution": "The crystal's structure or ground state is in some doubt; see the notes after the results.", "values": {"energy_to_exchange_two_nearby_atoms_eV": 1.75}, "structure": {"cell": {"a": 10.918, "b": 10.491, "c": 10.655, "beta": 93.48}, "sites": [["Sc", "8f", 0.0113, 0.1405, 0.4299], ["Sc", "8f", 0.1548, 0.3512, 0.9382], ["Sc", "8f", 0.1767, 0.3152, 0.2454], ["Ge", "4e", 0, 0.8564, 0.25], ["Ge", "8f", 0.1674, 0.3938, 0.544], ["O", "4e", 0, 0.237, 0.25], ["O", "8f", 0.0128, 0.0482, 0.6149], ["O", "8f", 0.0319, 0.3065, 0.5466], ["O", "8f", 0.1366, 0.2305, 0.7805], ["O", "8f", 0.1537, 0.4557, 0.1135], ["O", "8f", 0.1663, 0.2026, 0.075], ["O", "8f", 0.1761, 0.4536, 0.3881], ["O", "8f", 0.1971, 0.1775, 0.3962]], "relaxed_in": "r²SCAN", "starting_structure": "a calculated one from the Materials Project"}, "ground_state": {"method": "r²SCAN", "program": "dft", "energy_above_hull_meV_per_atom": 0, "magnetic_order": "none"}, "notes_on_the_results": {"notes": ["The cheapest pair is Ge1–Sc2 (3.35 Å), whose exchange takes 1.75 eV.", "The mean distance to the atoms that were nearest to each site goes from 1.76 to 1.99 Å with Sc on Ge1's site (4 O) and from 2.11 to 1.94 Å with Ge on Sc2's site (6 O, which end at 1.81 to 2.08 Å). The only distance that shortens by 0.4 Å or more, to under 3.6 Å, is O–O, from 3.53 to 2.91 Å.", "The crystal's gap in r²SCAN is 4.94 eV, and the swap leaves 2.0 empty states in it, about 4.6 eV above the valence band.", "A learned potential (PET-OMat) gave DFT its first guesses, and found no other low minimum by pushing the atoms around this pair, leaving aside any in which it goes back. Also relaxed: Ge1–Sc3 (3.55 Å), 0.13 eV higher; Ge1–Sc1 (3.54 Å), 0.16 eV higher; Ge2–Sc1 (3.52 Å), 0.21 eV higher; Ge1–Sc1 (3.42 Å), 0.28 eV higher; Ge2–Sc2 (2.90 Å), 0.32 eV higher; Ge2–Sc3 (3.73 Å), 0.42 eV higher; Ge2–Sc3 (3.50 Å), 0.48 eV higher; Ge2–Sc1 (3.35 Å), 0.51 eV higher; Ge2–Sc3 (3.29 Å), 0.73 eV higher.", "The remaining notes are on the crystal's structure and ground state.", "Learned potentials relaxed some other structures of this formula and put them higher, and DFT didn't calculate them, so one may still be lower."]}, "run_times": {"this_property": ["The learned potential PET-OMat, relaxations of a supercell with an antisite pair (96 atoms, 10 defect positions): 88 s on 16 vCPUs (Intel Xeon).", "r²SCAN relaxation in a fixed cell, 11 runs (96 atoms, 4 k-points, 5 steps): 27 to 41 s each on 16 vCPUs (AMD EPYC), summing to 6.1 min.", "r²SCAN single point, 22 runs (96 atoms): from 26 s to 92 s (both of those: 4 k-points, spin-polarised) on 16 vCPUs, summing to 17 min.", "r²SCAN single point, 2 runs (48 atoms): 11 s (8 k-points) and 24 s (32 k-points) on 4 vCPUs (Intel Xeon 6975P-C).", "Together these used 6.5 vCPU-hours.", "Its runs, timed or not, include those on the perfect crystal."]}}